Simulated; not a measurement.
{"material": "amorphous Al₇₀Si₃₀ oxynitride with 17% N", "family": "silicate glasses and oxynitrides", "design": {"base": "Al", "second": "Si", "second_percent": 30, "third": null, "third_percent": 0, "fourth": null, "fourth_percent": 0, "nitrogen": 17}, "nominal_atomic_percent": {"Al": 27.77, "N": 10.26, "O": 50.07, "Si": 11.9}, "method": "One cell of this glass, which learned potentials quenched from the melt and DFT then relaxed. One cell's values scatter about the glass's. Springs kept the hot anions from pairing. So fast a quench leaves more disorder than a real glass has, and the composition may really crystallise or unmix. VASP then calculated the cells in r²SCAN+rVV10 at one k-point, without spin. A cell counts as relaxed if no force is over 0.15 eV/Å. A learned potential proposes how the ions follow a strain or a field, and directions in which it slides are pinned. That can leave one cell's modulus a fifth too high. The moduli are Voigt's averages, an upper bound. Neighbours are counted within 1.32 times the cation's usual distance to its three nearest anions, and their means are over the cations. The mean bond length averages each kind of bond's median. The formation energy is from the elements' crystals and molecules, whose runs had their own cutoff and k-meshes, with no correction. The electrons' responses are plain r²SCAN's. The spectrum is of independent electrons on a finer mesh, with the empty bands raised by HSE06's shift. Tauc's line is fitted where α is 30,000 to 200,000 per cm, and no gap is given where it ends well below the cells' lowest transitions. The index is at 633 nm, from ε∞ in a finite field, with that spectrum's dispersion.", "check_against_measurements": {"summary": "Against measurements on dense films and bulk glasses of oxides and oxynitrides, this method's mean error, and its root-mean-square error in a change, were: density 1% low and 5% (45 cases); Young's modulus 18% low and 21% (29 cases); index 1% high and 3% (34 cases); dielectric constant κ 3% low and 37% (76 cases); Tauc gap 13% low and 23% (31 cases, and 1 with no value). Over amorphous materials of all sorts, they were 1% high and 2% for 50 bond lengths, and 1% high and 13% for 53 coordination numbers. No formation energy or thermal conductivity was compared.", "properties": {"density": {"bar": "met", "least_change_taken_as_resolved": "12%"}, "Young's modulus": {"bar": "missed, with an error in a change of 21% (23% among films), against a bar of 11% and 64% for predicting no change", "least_change_taken_as_resolved": "26%"}, "refractive index": {"bar": "missed, with an error in a change of 4.1% among films, against a bar of 3.5% and 19% for predicting no change", "least_change_taken_as_resolved": "7%"}, "dielectric constant κ": {"bar": "missed, with an error in a change of 37% (45% among films), against a bar of 15% and 90% for predicting no change", "least_change_taken_as_resolved": "45%"}, "Tauc gap": {"bar": "missed, with an error in a change of 23%, against a bar of 9% and 39% for predicting no change", "least_change_taken_as_resolved": "26%"}, "mean bond length": {"bar": "missed, with an error in a change of 2.7% among films, against a bar of 2% and 22% for predicting no change", "least_change_taken_as_resolved": "4%"}, "mean coordination number": {"bar": "missed, with an error in a change of 13% (15% among films), against a bar of 10% and 69% for predicting no change", "least_change_taken_as_resolved": "17%"}}}, "atoms_in_the_cell": {"Al": 28, "N": 10, "O": 51, "Si": 12}, "density_g_per_cm3": 2.937, "youngs_modulus_gpa": 134.023, "mean_coordination": 4.225, "mean_bond_length_angstrom": 1.771, "formation_energy_ev_per_atom": -2.759, "static_dielectric_constant": 7.457, "refractive_index": 1.701, "tauc_gap_ev": 5.256, "bulk_modulus_gpa": 106.42, "shear_modulus_gpa": 51.943, "electronic_dielectric_constant": 2.842, "hse06_gap_between_levels_at_gamma_ev": 4.178, "failures": [], "structure_from_the_learned_potential": {"cubic_cell_side_angstrom": 10.511, "positions_angstrom": {"Al": [[10.025, 10.254, 4.047], [5.169, 5.113, 0.674], [7.468, 5.142, 3.119], [9.385, 6.361, 0.865], [4.224, 3.07, 7.756], [1.918, 9.452, 7.906], [2.943, 8.779, 1.781], [4.577, 9.581, 9.598], [4.592, 1.736, 10.097], [5.971, 1.799, 5.174], [9.053, 2.67, 2.992], [0.539, 6.786, 6.319], [6.233, 7.179, 4.963], [9.13, 7.438, 3.896], [8.982, 5.629, 8.069], [7.013, 8.259, 8.186], [2.905, 1.767, 5.84], [0.918, 1.718, 7.722], [4.458, 6.348, 3.006], [9.715, 1.763, 0.046], [1.309, 2.065, 3.157], [8.952, 3.728, 6.037], [7.685, 4.062, 10.463], [6.332, 5.087, 7.963], [3.912, 3.785, 3.709], [3.568, 1.257, 2.465], [6.987, 1.356, 9.015], [8.794, 9.311, 1.325]], "N": [[4.796, 7.125, 6.204], [0.724, 1.413, 9.554], [2.17, 3.018, 7.032], [6.84, 4.128, 1.626], [4.749, 4.676, 7.179], [3.727, 9.526, 5.437], [2.005, 1.411, 1.62], [10.313, 4.917, 6.77], [1.85, 0.391, 6.697], [2.982, 2.173, 4.025]], "O": [[6.04, 5.778, 3.902], [10.115, 7.074, 8.087], [8.865, 5.328, 9.983], [1.529, 8.376, 6.495], [1.879, 3.891, 0.774], [3.483, 3.064, 9.497], [8.454, 8.992, 8.73], [3.631, 8.967, 8.143], [0.636, 9.249, 8.959], [0.058, 7.083, 4.724], [0.839, 3.764, 3.201], [9.875, 2.156, 6.755], [3.81, 10.073, 2.826], [5.476, 8.238, 3.752], [9.304, 9.021, 3.016], [5.606, 6.677, 1.404], [3.098, 7.355, 2.678], [7.893, 0.7, 7.76], [1.749, 9.505, 0.746], [7.865, 4.259, 7.391], [4.401, 8.865, 0.715], [5.998, 9.231, 7.115], [9.601, 7.989, 0.223], [8.581, 4.034, 4.125], [4.612, 1.953, 6.327], [4.983, 1.965, 1.455], [8.128, 2.416, 9.929], [2.232, 5.835, 6.651], [5.815, 0.327, 9.88], [5.815, 0.308, 4.331], [0.34, 5.775, 1.453], [4.213, 4.676, 2.219], [9.807, 3.19, 1.332], [1.237, 9.898, 4.145], [9.323, 0.328, 0.863], [7.586, 1.783, 2.603], [6.241, 4.776, 9.727], [5.861, 8.146, 9.549], [5.613, 2.404, 8.721], [3.313, 0.454, 9.866], [7.133, 8.845, 1.258], [3.664, 5.236, 4.635], [7.667, 2.111, 5.625], [1.502, 4.785, 8.904], [9.198, 10.333, 5.575], [3.728, 5.534, 10.239], [8.516, 6.421, 2.447], [7.368, 6.566, 7.898], [5.577, 2.957, 3.809], [7.905, 7.328, 5.103], [10.191, 1.462, 3.602]], "Si": [[0.639, 4.253, 1.69], [5.869, 8.101, 0.698], [1.775, 0.554, 0.19], [4.533, 8.685, 6.726], [1.389, 4.505, 7.299], [9.85, 8.362, 9.101], [2.012, 9.618, 5.494], [8.657, 1.041, 6.433], [4.774, 9.641, 4.081], [3.888, 5.712, 6.197], [2.646, 4.408, 9.989], [6.291, 2.665, 2.307]]}}, "structure_relaxed_by_dft": {"cubic_cell_side_angstrom": 10.502, "positions_angstrom": {"Al": [[10.019, 10.246, 4.035], [5.167, 5.101, 0.675], [7.456, 5.142, 3.122], [9.383, 6.356, 0.86], [4.219, 3.068, 7.752], [1.926, 9.446, 7.908], [2.928, 8.762, 1.784], [4.571, 9.571, 9.594], [4.58, 1.731, 10.086], [5.958, 1.802, 5.172], [9.034, 2.663, 2.993], [0.548, 6.783, 6.31], [6.233, 7.168, 4.958], [9.14, 7.42, 3.882], [8.976, 5.622, 8.054], [7.015, 8.258, 8.17], [2.894, 1.766, 5.835], [0.909, 1.714, 7.718], [4.451, 6.334, 3.006], [9.704, 1.768, 0.049], [1.308, 2.072, 3.153], [8.938, 3.724, 6.028], [7.678, 4.06, 10.453], [6.327, 5.085, 7.956], [3.898, 3.779, 3.704], [3.56, 1.248, 2.46], [6.979, 1.354, 9.012], [8.783, 9.308, 1.327]], "N": [[4.797, 7.122, 6.193], [0.717, 1.412, 9.546], [2.163, 3.015, 7.022], [6.829, 4.121, 1.626], [4.742, 4.676, 7.18], [3.727, 9.519, 5.426], [2.0, 1.421, 1.616], [10.302, 4.913, 6.753], [1.85, 0.392, 6.698], [2.978, 2.163, 4.019]], "O": [[6.024, 5.769, 3.897], [10.113, 7.065, 8.078], [8.865, 5.318, 9.974], [1.532, 8.371, 6.497], [1.862, 3.889, 0.768], [3.476, 3.061, 9.487], [8.458, 8.994, 8.706], [3.642, 8.968, 8.134], [0.654, 9.23, 8.969], [0.084, 7.091, 4.707], [0.858, 3.777, 3.211], [9.868, 2.149, 6.736], [3.809, 10.055, 2.81], [5.486, 8.232, 3.751], [9.302, 9.006, 3.011], [5.608, 6.664, 1.406], [3.097, 7.351, 2.701], [7.881, 0.704, 7.752], [1.731, 9.494, 0.765], [7.857, 4.258, 7.381], [4.38, 8.832, 0.706], [6.01, 9.225, 7.088], [9.575, 7.985, 0.224], [8.565, 4.03, 4.122], [4.6, 1.947, 6.325], [4.973, 1.961, 1.452], [8.119, 2.416, 9.923], [2.229, 5.833, 6.645], [5.807, 0.324, 9.874], [5.809, 0.316, 4.321], [0.355, 5.792, 1.453], [4.207, 4.665, 2.214], [9.794, 3.199, 1.347], [1.239, 9.895, 4.143], [9.333, 0.331, 0.871], [7.573, 1.771, 2.599], [6.235, 4.779, 9.72], [5.871, 8.147, 9.541], [5.606, 2.401, 8.713], [3.301, 0.446, 9.86], [7.121, 8.848, 1.269], [3.656, 5.226, 4.634], [7.654, 2.113, 5.616], [1.498, 4.788, 8.892], [9.186, 10.318, 5.561], [3.724, 5.533, 10.239], [8.511, 6.404, 2.439], [7.365, 6.564, 7.895], [5.567, 2.956, 3.808], [7.912, 7.283, 5.085], [10.183, 1.467, 3.599]], "Si": [[0.639, 4.265, 1.701], [5.863, 8.092, 0.701], [1.756, 0.552, 0.194], [4.536, 8.684, 6.714], [1.381, 4.502, 7.288], [9.848, 8.354, 9.094], [2.014, 9.612, 5.494], [8.643, 1.039, 6.421], [4.774, 9.633, 4.069], [3.885, 5.709, 6.195], [2.638, 4.406, 9.982], [6.279, 2.658, 2.308]]}}, "run_times": ["melt and quench on the learned potential PET-MAD-S 1.6 (with VASP's single points, to correct its pressure), 6 runs (98 to 103 atoms): 7,932 to 13,055 s each on 4 vCPUs (AMD EPYC).", "r²SCAN+rVV10 relaxation in VASP, 6 runs (98 to 103 atoms): 253 to 696 s each on 16 vCPUs (AMD EPYC).", "r²SCAN response to a field in VASP, 4 runs (101 to 103 atoms): 329 to 903 s each on 16 vCPUs (AMD EPYC, Intel Xeon).", "r²SCAN+rVV10 force constants in VASP, 4 runs (101 to 103 atoms): 444 to 699 s each on 16 vCPUs (AMD EPYC, Intel Xeon).", "r²SCAN+rVV10 elastic constants in VASP, 6 runs (98 to 103 atoms): 463 to 1,087 s each on 16 vCPUs (AMD EPYC, Intel Xeon).", "HSE06 levels in VASP, 4 runs (101 to 103 atoms): 76 to 168 s each on 16 vCPUs (AMD EPYC, Intel Xeon).", "r²SCAN optical spectrum in VASP, 4 runs (101 to 103 atoms): 399 to 742 s each on 16 vCPUs (AMD EPYC)."]}